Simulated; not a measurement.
{"formula": "Mg2Pd6BP", "space_group": "P-1", "property": "Bader charges", "method": {"name": "r²SCAN, with Bader's analysis of the density", "program": "our DFT code", "known_error": "In our tests on over 100 crystals, our DFT code's and VASP's mean charges of an element differed by 0.01 e in the median, and by about 0.3 e at most, in perchlorates, where our DFT code's match a calculation with all the electrons."}, "notes": ["Sites are numbered by element in the order of the structure's list, and are given only where an element's atoms differ by 0.05 e or more.", "A Bader charge is not an oxidation state: in a salt it's usually smaller, and in an alloy it also counts how the atoms share the space.", "Our own script averages the atoms' charges, and gives any maximum of the density on a bond between two like atoms of a non-metal or metalloid to those atoms.", "Electrons between the atoms, as in an electride, count as an atom's unless the density has a maximum there."], "structure": {"cell": {"a": 5.508, "b": 5.607, "c": 5.636, "alpha": 72.58, "beta": 67.06, "gamma": 74.03}, "sites": [["Mg", "2i", 0.2201, 0.2814, 0.2985], ["Pd", "2i", 0.1495, 0.3319, 0.8311], ["Pd", "2i", 0.2706, 0.8603, 0.6697], ["Pd", "2i", 0.3112, 0.8046, 0.1704], ["B", "1a", 0, 0, 0], ["P", "1h", 0.5, 0.5, 0.5]], "relaxed_in": "r²SCAN", "starting_structure": "a calculated one from the Alexandria database"}, "values": {"mean_charges_e": {"Mg": 1.6, "Pd": -0.53, "B": 0.18, "P": -0.23}, "charges_of_unlike_sites_e": {"Pd1": -0.59, "Pd2": -0.53, "Pd3": -0.47}, "mean_basin_volumes_Å3": {"Mg": 6.0, "Pd": 19.6, "B": 6.4, "P": 14.6}}, "ground_state": {"method": "r²SCAN", "program": "our DFT code", "energy_above_hull_meV_per_atom": 84, "magnetic_order": "none"}, "run_times": {"this_property": ["Our DFT code, r²SCAN single point with Bader charges (10 atoms, 640 k-points): 36 s on 16 vCPUs (AMD EPYC)."]}}